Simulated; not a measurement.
{"step": "RuCp2* → Ru(cyclo[CCHCHCHCH])(Cp)* + H*", "abbreviations": {"Cp": "cyclopentadienyl, C5H5"}, "face": "Ru(0001)", "about": "Part of a network of reactions for the thermal atomic layer deposition of Ru on itself. The slab was cut from the crystal at rev-vdW-DF2's lattice (a = 2.711, c = 4.276 Å), and is 6.4 Å thick, with its lowest 50% of atoms held. In rev-vdW-DF2's tests of this slab with Cl, CO and an adatom, a finer k-mesh than the energies' moved an energy of adsorption by up to 0.01 eV (0.5%), a wider cell (where the site was the same) by 0.01 eV (0.6%), and more held layers by 0.07 eV (3.3%), where the percentages are of those energies' mean size.", "method": "Plane-wave PAW DFT in our DFT code. rev-vdW-DF2 made the structures and vibrations, from starts that learned potentials proposed, and r²SCAN+rVV10, optB88-vdW and RPBE are single points on those structures. optB88-vdW is close kin to rev-vdW-DF2, so their agreement shows little, and RPBE has no dispersion, so it binds large fragments too weakly. A star marks what is adsorbed. Each fragment is alone in its cell on a clean face, where a film that grows is crowded and rough. Energies are electronic, with no zero-point energy unless they say so. The slab is Ru100, with its lowest 50 atoms held, in a cell of 1.59 nm² by 27.5 Å, with a dipole correction. Its k-mesh is 2×2 shifted for structures and 3×3 shifted for energies, which are extrapolated from a Gaussian smearing of 0.2 eV. Each energy had a search for lower electronic states. rev-vdW-DF2's also tested for a magnet, and the other methods have spin only where it found one. Wavenumbers are with the slab held still, so by the reduced mass the stretch of a bond to one of its atoms is too low, by up to about half where that atom is much the lighter. Reactants and products are each at their lowest found, and apart, from runs that aren't among those timed here. For a metal complex that any cycle doses, a whole silane, H2, O2, O3 and N2O, that is only among the forms in which it lands from the gas. Free molecules and solids were relaxed in rev-vdW-DF2 too, in cells and meshes of their own, and each method has one cutoff for them and the slab. Atoms count as bonded within 1.22 times the sum of their covalent radii plus 0.1 Å, and hollows of different stacking aren't told apart.", "search": "The learned potential PET-MAD began 18 scans and 40 guesses with the bonds half made, and refined the lowest, which it also tried at 24 other places. Another learned potential climbed from 32 copies of the lowest tops. DFT tried 2 of the lowest paths, and a lower one may exist. Moves between sites and conformers are taken to be faster than the step. One calculator jumped between all these structures, which is the likely cause of any warning on its trajectory's energy.", "known_errors": ["Against 15 barriers of small molecules on Ru, Rh, Ir and NiAl, derived from measurements (three are those of functionals that match molecular beams, one of them RPBE), the mean absolute error was 0.41 eV (46% of the mean size) in rev-vdW-DF2, 0.50 (55%) in r²SCAN+rVV10, 0.35 (39%) in optB88-vdW and 0.16 (18%) in RPBE. On average rev-vdW-DF2 put the 7 from the gas 0.56 eV (77%) too low, the 5 splittings on the surface 0.29 eV (31%) too low and the 3 recombinations 0.28 eV (22%) too high. In rev-vdW-DF2, 29 differences between them of over 0.2 eV (0.87 on average) were 58% off, and 86% had the right sign. So rev-vdW-DF2 missed our pass mark (0.2 eV and 25%, with differences under 50% off and 85% right in sign). RPBE met it. Trends between faces are barely tested. No measured case had a halogen, a precursor or a large ligand, or was on Mo or a silicide.", "In all 26 whole reactions that were checked against tabulated enthalpies (of metal halides, carbonyls and RuO₄), all four methods put the way from the gaseous precursor to the film too far uphill, by a mean 1.6 to 1.9 eV a molecule (47% to 57% of the mean size). Their spread doesn't show this error, and how it's shared among the steps is unknown.", "A random 162 steps were searched again on PET-MAD alone, about three times as hard and from another seed. In rev-vdW-DF2 its top was over 0.1 eV lower (about 14% of a typical barrier) in 24, and that much higher in 11. Only 10 of the lower ones were converged saddles that lead to the products, and those were at most 0.5 eV lower.", "As a test of the program alone, VASP made r²SCAN+rVV10 single points on the same structures for 1099 steps of smaller fragments without spin. Its barriers differed from our DFT code's by a mean 0.004 eV (0.6% of their mean size), and by at most 0.03."], "outcome": "The top is a saddle that was converged on DFT's forces, with a negative curvature along its mode. DFT relaxations from its two sides gave the structures before and after it. Those could stop at 0.05 eV/Å, so either may be a shelf and no true minimum.", "top_above_the_reactants_eV": {"rev-vdW-DF2": 0.27, "r²SCAN+rVV10": 0.28, "optB88-vdW": 0.31, "RPBE": 0.23, "range": "0.08 eV, 29% of their mean size (0.04 eV without RPBE)"}, "top_above_the_free_molecule_eV": {"rev-vdW-DF2": -0.85, "r²SCAN+rVV10": -1.15, "optB88-vdW": -0.76, "RPBE": 0.75, "range": "1.90 eV, 217% of their mean size (0.39 eV without RPBE)", "signs": "differ, but only by RPBE's"}, "reaction_energy_eV": {"rev-vdW-DF2": -2.46, "r²SCAN+rVV10": -2.57, "optB88-vdW": -2.38, "RPBE": -1.73, "range": "0.84 eV, 37% of their mean size (0.19 eV without RPBE)", "signs": "agree"}, "rates": {"about": "By transition-state theory, at kT/h over the highest in free energy of the top and the two sides, with no tunnelling, diffusion or count of equivalent paths. Where two fragments meet, a constant is per site, and is to be multiplied by both coverages. The adsorbate's atoms vibrate harmonically on a rigid slab, with imaginary modes and those under 50 cm⁻¹ raised to that, which understates the entropy of what is loosely bound.", "°C": [200, 300, 400], "forward": {"rev-vdW-DF2_zero_point_change_to_the_top_eV": -0.15, "rev-vdW-DF2_prefactor_over_the_top_at_300_°C_per_s": "2.6e+12", "log10_rate_constant_per_s": {"rev-vdW-DF2": [11.1, 11.3, 11.5], "r²SCAN+rVV10": [10.9, 11.2, 11.4], "optB88-vdW": [10.6, 11.0, 11.3], "RPBE": [11.5, 11.7, 11.9], "range": [0.9, 0.7, 0.6], "range_without_RPBE": [0.5, 0.3, 0.2]}}, "backward": {"rev-vdW-DF2_zero_point_change_to_the_top_eV": -0.01, "rev-vdW-DF2_prefactor_over_the_top_at_300_°C_per_s": "1.8e+13", "log10_rate_constant_per_s": {"rev-vdW-DF2": [-15.8, -10.7, -7.1], "r²SCAN+rVV10": [-17.0, -11.7, -8.0], "optB88-vdW": [-15.3, -10.3, -6.7], "RPBE": [-7.5, -3.9, -1.3], "range": [9.5, 7.8, 6.7], "range_without_RPBE": [1.7, 1.4, 1.3]}}, "from_the_gas": {"about": "Of an ideal gas that is trapped at every collision, and then either leaves or takes this step, on 15 sites a nm².", "collisions_per_site_and_s_at_10_Pa": [5300.0, 4800.0, 4500.0], "log10_chance_per_collision": {"rev-vdW-DF2": [0.0, 0.0, 0.0], "r²SCAN+rVV10": [0.0, 0.0, 0.0], "optB88-vdW": [0.0, 0.0, 0.0], "RPBE": [-10.3, -9.0, -8.0], "range": [10.3, 9.0, 8.0], "range_without_RPBE": [0.0, 0.0, 0.0]}}}, "in_rev-vdW-DF2": {"apart": {"RuCp2*": "C to 1 Ru (×3)", "Ru(cyclo[CCHCHCHCH])(Cp)*": "Ru to 3 Ru; C to 1 Ru (×5)", "H*": "H to 3 Ru"}, "along_the_path": {"before": {"eV_against_the_top_on_the_structures_mesh": -0.16, "parting_C2–H3_Å": 1.15, "bonded": "C to 1 Ru (×3); H to 1 Ru"}, "top": {"eV_against_the_top_on_the_structures_mesh": 0.0, "parting_C2–H3_Å": 1.5, "bonded": "C to 3 Ru; H to 1 Ru; C to 1 Ru (×2)"}, "after": {"eV_against_the_top_on_the_structures_mesh": -0.81, "parting_C2–H3_Å": 3.0, "bonded": "C to 3 Ru; H to 3 Ru; C to 1 Ru (×2)"}}, "at_the_top": {"bonds_to_the_slab_Å": {"C2–Ru(s)": [2.09, 2.45, 2.45], "H3–Ru(s)": [1.69], "C4–Ru(s)": [2.38], "C10–Ru(s)": [2.38]}, "own_bonds_Å": {"Ru1–C2": 2.24, "Ru1–C4": 2.19, "C2–C4": 1.5, "Ru1–C6": 2.19, "C4–C6": 1.44, "Ru1–C8": 2.19, "C6–C8": 1.42, "Ru1–C10": 2.19, "C2–C10": 1.5, "C8–C10": 1.44, "Ru1–C12": 2.2, "Ru1–C14": 2.18, "C12–C14": 1.43, "Ru1–C16": 2.18, "C14–C16": 1.43, "Ru1–C18": 2.19, "C16–C18": 1.44, "Ru1–C20": 2.19, "C12–C20": 1.43, "C18–C20": 1.43}, "bader_charge_e": -0.11, "bader_charges_e": {"Ru1": 0.64, "C2": -0.3, "C4": -0.22, "C6": -0.09, "C8": -0.09, "C10": -0.21, "C12": -0.1, "C14": -0.1, "C16": -0.1, "C18": -0.1, "C20": -0.1}, "work_function_eV": {"clean": 5.29, "with_it": 4.19}, "d_band_centre_of_the_bonded_atoms_when_clean_eV": -1.46, "largest_move_of_a_slab_atom_Å": 0.11, "wavenumbers_cm-1": "793i 31 35 39 60 69 140 145 195 197 331 370 378 395 403 427 449 518 535 583 587 719 726 778 781 798 810 815 817 821 830 854 878 887 916 988 989 994 1035 1039 1042 1044 1045 1101 1219 1241 1273 1336 1344 1344 1372 1399 1400 1682 3062 3064 3126 3133 3134 3141 3145 3148 3156", "structure_Å": "Ru1 0.00 0.00 3.96; C2 0.21 0.12 1.74; H3 -1.09 -0.63 1.78; C4 0.22 1.48 2.36; H5 -0.61 2.19 2.33; C6 1.34 1.58 3.26; H7 1.62 2.47 3.81; C8 2.05 0.34 3.26; H9 2.95 0.12 3.81; C10 1.38 -0.57 2.36; H11 1.57 -1.65 2.34; C12 -2.02 -0.60 4.60; H13 -2.87 -0.60 3.93; C14 -1.57 0.51 5.39; H15 -2.04 1.49 5.45; C16 -0.39 0.10 6.10; H17 0.19 0.71 6.79; C18 -0.11 -1.26 5.74; H19 0.71 -1.87 6.11; C20 -1.12 -1.69 4.81; H21 -1.17 -2.66 4.33; Ru(s) 1.85 -0.51 0.03; Ru(s) 0.48 1.85 0.02; Ru(s) -0.91 -0.53 0.10"}}, "notes": ["RuCp2* is taken as it lands from the gas, with no full bond from its Ru to the slab. A form with one may be much lower, and may be the one in which it lands on another face.", "Whatever has over nine atoms other than H is in a wider cell than the rest. Each energy is taken against its own cell's clean slab.", "In RPBE the reactant lies above the free molecule at this structure, so that method's rates here mean little."], "doubts": ["Some of these results are doubtful; see the notes after them."], "notes_on_the_results": {"doubts": ["Ru(cyclo[CCHCHCHCH])(Cp)* has a ring that lies on the slab, and holds its Ru by only one carbon, so it's well on the way to splitting."]}, "run_times": ["a search for a fragment's poses with the learned potential PET-MAD (121 atoms): 428 s on 16 vCPUs (AMD EPYC).", "a search for a step's saddles with the learned potential PET-MAD (121 atoms): 1,082 s on 16 vCPUs (AMD EPYC).", "rev-vdW-DF2 search for a saddle and its ends in our DFT code, with the learned potential PET-MAD choosing the steps (121 atoms): 1,828 s on 16 vCPUs (AMD EPYC).", "rev-vdW-DF2 relaxation of a slab in our DFT code (100 atoms): 82 s on 16 vCPUs (AMD EPYC).", "rev-vdW-DF2 single point on a slab in our DFT code, with a search for lower electronic states, 3 runs (100 to 121 atoms): 43 to 1,062 s each on 16 vCPUs (AMD EPYC).", "r²SCAN+rVV10 single point on a slab in our DFT code, with a search for lower electronic states, 2 runs (100 to 121 atoms): 330 to 343 s each on 16 vCPUs (AMD EPYC).", "optB88-vdW single point on a slab in our DFT code, with a search for lower electronic states, 2 runs (100 to 121 atoms): 94 to 134 s each on 16 vCPUs (AMD EPYC).", "RPBE single point on a slab in our DFT code, with a search for lower electronic states, 2 runs (100 to 121 atoms): 73 to 100 s each on 16 vCPUs (AMD EPYC).", "searches for saddles and their ends with a learned potential, and not DFT (121 atoms): 24 s on one shared H100.", "rev-vdW-DF2 force constants of an adsorbate by finite differences in our DFT code, 4 runs (121 atoms): 897 to 1,131 s each on 16 vCPUs (AMD EPYC)."]}